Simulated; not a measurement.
{"formula": "PuBrCl3", "space_group": "Cmcm", "property": "electric field gradients and quadrupole couplings", "method": {"name": "r²SCAN+rVV10", "program": "dft", "known_error": "In our tests on 74 crystals, none a known magnet or with a U, 83 quadrupole couplings lay typically 10% from the measured ones, but small ones can be far off, and in four salts with nearly degenerate d orbitals Fe's Mössbauer splittings were mostly 1.6 to 3 times too large."}, "notes": ["The gradients are for atoms at rest. Vzz is the tensor's principal value of largest size. A coupling is the size of eQVzz/h, for the isotope's tabulated quadrupole moment Q (Stone, IAEA, INDC(NDS)-0833, 2021). A site's number counts its element's sites in the structure's order.", "Spin–orbit coupling is left out, which can move the gradients at and beside Pu. In our tests it moved some heavy elements' by next to nothing, and Bi's in Bi₂Se₃ by over half.", "The gradients are those of the magnetic state, whose order, uneven filling of the orbitals or slight distortion can give a site a gradient or an asymmetry that the structure's symmetry forbids. Where it makes a site's atoms differ, the largest is given. An NQR line leaves out the hyperfine field of that order, which would split it.", "The remaining notes are on the crystal's structure and ground state.", "A partly filled 5f shell has several states in r²SCAN, and a calculation can end in one that is up to 0.1 eV per atom above the lowest, with another gap and another ranking of the magnetic orders.", "r²SCAN puts the filled 5f levels of plutonium too high and the empty ones too low, so the real gap may be much wider than r²SCAN's, as it was by 1.5 to 2 eV in our tests of three dioxides.", "r²SCAN+rVV10 can choose the wrong magnetic order, or give one to a crystal that really has none."], "caution": "The crystal's structure or ground state is in some doubt; see the notes after the results.", "values": {"sites": {"Pu": {"Vzz_1e21_V_per_m2": null}, "Br": {"Vzz_1e21_V_per_m2": 11.7, "asymmetry": 0.7, "isotope": "79Br", "quadrupole_coupling_size_MHz": 87.5, "highest_NQR_line_MHz": 47.2}, "Cl1": {"Vzz_1e21_V_per_m2": 4.67, "asymmetry": 0.75, "Vzz_axis": "along b (towards a neighbouring Pu)", "isotope": "35Cl", "quadrupole_coupling_size_MHz": 9.22, "highest_NQR_line_MHz": 5.03}, "Cl2": {"Vzz_1e21_V_per_m2": -7.2, "asymmetry": 0.37, "Vzz_axis": "along b", "isotope": "35Cl", "quadrupole_coupling_size_MHz": 14.2, "highest_NQR_line_MHz": 7.27}}}, "structure": {"cell": {"a": 8.157, "b": 8.854, "c": 8.325}, "sites": [["Pu", "4c", 0, 0.0051, 0.25], ["Br", "4c", 0, 0.7047, 0.25], ["Cl", "4c", 0, 0.2867, 0.25], ["Cl", "8e", 0.2076, 0, 0]], "relaxed_in": "r²SCAN+rVV10", "starting_structure": "a calculated one from the Alexandria database"}, "ground_state": {"method": "r²SCAN+rVV10", "program": "dft", "energy_above_hull_meV_per_atom": 59, "magnetic_order": "ferromagnetic", "kind_of_order_is_decided_in_this_method": false}, "notes_on_the_results": {"notes": ["In 10²¹ V/m², Vzz comes out as +33.1 (asymmetry 0.19) at Pu. That isn't given as a value, since the f shell may be partly filled, and this calculation can't be relied on for which of its orbitals are filled.", "By Löwdin's projections, Cl1's p orbital along the axis of Vzz holds 1.70 electrons, and the two across it 1.78 each on average; Cl2's p orbital along the axis of Vzz holds 1.83 electrons, and the two across it 1.72 each on average. These counts move charge from anions to cations, so they compare only between sites with like neighbours, and to about 0.03 electron. In our tests an imbalance of under 0.2 electron followed the gradient poorly.", "The remaining notes are on the crystal's structure and ground state.", "The crystal's relaxation began in space group P2_1/m with 10 atoms in the primitive cell, and ended within 0.03 Å of the higher symmetry of space group Cmcm.", "The ground state's moments on plutonium are the spins alone, without the orbital moments that spin–orbit coupling brings. The real moments on plutonium, and their order, may be quite different, or they may vanish.", "The magnetic order is undecided, since the lowest states are too close to rank with confidence.", "The gap depends on the order: in r²SCAN+rVV10 and on the same k-points, another state, with opposed spins and no net moment, has a gap that is 0.14 eV wider."]}, "run_times": {"this_property": ["r²SCAN+rVV10 single point with electric field gradients (10 atoms, 144 k-points, spin-polarised): 41 s on 16 vCPUs (Intel Xeon).", "r²SCAN+rVV10 single point (10 atoms, 144 k-points, spin-polarised): 56 s on 16 vCPUs (Intel Xeon).", "Together these used 26 vCPU-minutes."]}}